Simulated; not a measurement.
{"material": "amorphous SiO₂/largely crystalline HfO₂ with an oxide layer of 75% Nb and 25% Zr", "family": "dipole layers between amorphous silica and largely crystalline hafnia", "design": {"dopant": "Nb", "codopant": "Zr", "share": 25}, "added_cations_1e14_per_cm2": {"Nb": 5.44, "Zr": 1.81}, "method": "Learned potentials made this structure. NEP89 quenched the two films, and PET-MAD relaxed them, and then, with every mass set to 25 u, melted the middle of the stack at 5000 K, held it at 3200 K for 4.5 ps, cooled it to 1400 K in 9 ps and then to 100 K, and relaxed it. r²SCAN at 500 eV (PAW, Γ point, dipole correction) then relaxed it for up to 12 steps, towards 0.12 eV/Å. Atoms tagged 0 stayed where the potentials put them, and those tagged 2 moved as one body. The undoped stacks' and crystalline oxides' values were calculated beforehand in the DFT code, with the same PAW files. A threshold shift is the vacuum step of a blank, which is the same stack with a layer of HfO₂, less this stack's.", "check_against_measurements": "This method missed its check: for six elements, differences between mean shifts were 0.32 V off, where 0.25 was allowed and predicting no change gives 0.44. That supports a large change's direction, and not its size. The other quantities are unchecked. No measured shift was compared for Nb. No measured shift was compared for Zr.", "limits": "There is no silicon channel, gate metal or fixed charge, and the layer was put at the interface by hand. The potentials have no explicit long-range electrostatics. PET-MAD's energies favour large dipoles more than r²SCAN's do, so it probably exaggerates differences between layers. The slab's free faces can set its gap. The melt's height is fixed by an assumed volume for each oxide, which the added thickness mostly repeats.", "note": "This is one small glass. Its step scatters from glass to glass by 0.6 to 1.2 V, depending on the layer, so only the mean of many is a prediction. A state's shares are as the DFT code divides it among the atoms, and another division would give other shares.", "zero_of_the_shifts": "The blank only adds HfO₂ to HfO₂, which should shift nothing, yet its vacuum step lies 0.26 ± 0.05 V from that of the stack with no layer, for an unknown cause. So the zero of these shifts is unsure by about that much, and those from the blank were mostly more negative than the measured ones. This layer's mean shift is negative from the blank and positive from the stack with no layer, so the calculation doesn't show which way it moves a threshold.", "threshold_shift_of_all_cells_V": {"mean": -0.156, "standard_error": 0.06, "cells": 126, "mean_from_the_stack_with_no_layer": 0.112}, "r2SCAN": {"vacuum_step_hafnia_less_silica_eV": -1.7, "slab_gap_eV": 3.574, "highest_filled_state_shares": {"O": 0.95, "Si": 0.0, "Hf": 0.02, "Zr": 0.0, "Nb": 0.02}, "lowest_empty_state_shares": {"O": 0.32, "Si": 0.0, "Hf": 0.07, "Zr": 0.01, "Nb": 0.6}, "threshold_shift_V": -0.002, "largest_force_left_eV_per_angstrom": 0.062, "dopants": {"Nb": {"effective_coordination_number": 4.54, "oxygen_bond_angstrom": 1.9, "share_of_its_oxygens_on_Si": 0.19, "share_of_its_oxygens_on_Hf": 0.56}, "Zr": {"effective_coordination_number": 5.13, "oxygen_bond_angstrom": 2.059, "share_of_its_oxygens_on_Si": 0.27, "share_of_its_oxygens_on_Hf": 0.55}}, "Si_O_Si_bridges": 44, "oxygens_on_one_Si": 8, "O_O_bonds": 0}, "structure_from_the_learned_potentials": {"cell_angstrom": [10.5, 10.5, 29.0], "elements": "O O O O O Si Si Si Si O Si Si O O O O O O O O Si Si O O Si Si O O O O Si O O Si Si O O Si O O Si Si Si Si O Si O O O O O O Si Si O O O Si O O O O O Si O O O O O Si O O Hf O Hf Hf Hf Hf O O O O O O O O O O O Hf O O O O O O O O O O O O O O Hf Hf Hf O O O O O Hf Hf Hf O O O O O Hf Hf Hf Hf Hf Hf O Hf O Hf Hf O O O O O Hf Hf O O Hf O O O O O O O Zr Nb O O Nb Zr O O O O Nb O O Nb O O O Nb O O O Nb O", "tags": "011010011110010011100101011000111100001111111011100001110000000000111001221111211121211221222121121212211212212121211212122122221122111121222112111111111111111111111111111", "positions_angstrom": [[1.5, 6.109, 8.346], [9.986, 4.831, 11.91], [10.492, 2.773, 10.421], [9.453, 1.032, 5.019], [6.596, 9.066, 11.869], [4.208, 8.184, 6.024], [9.647, 2.476, 5.814], [7.807, 8.634, 12.837], [0.387, 1.186, 10.125], [4.244, 9.595, 10.765], [6.916, 4.391, 9.256], [3.072, 6.487, 8.212], [7.533, 4.379, 7.715], [9.121, 8.655, 11.907], [8.498, 3.562, 5.4], [2.8, 2.696, 7.338], [1.872, 1.345, 9.439], [0.552, 10.428, 11.181], [1.677, 1.64, 18.37], [9.347, 2.106, 7.377], [7.524, 4.675, 6.129], [0.152, 8.82, 11.369], [7.769, 8.031, 7.458], [1.846, 3.849, 12.292], [6.704, 9.218, 7.487], [0.102, 6.782, 8.757], [4.913, 7.215, 11.835], [3.265, 4.152, 5.254], [8.193, 6.123, 5.744], [9.105, 8.671, 5.218], [0.546, 4.459, 13.065], [3.953, 2.358, 11.294], [9.487, 0.635, 9.447], [5.564, 2.357, 10.892], [9.963, 10.041, 5.53], [0.976, 9.902, 5.011], [5.645, 8.907, 6.302], [2.952, 1.328, 8.202], [6.07, 0.892, 10.479], [0.858, 5.747, 14.034], [4.808, 6.132, 10.654], [5.005, 8.823, 11.996], [9.683, 4.209, 10.438], [3.421, 3.658, 12.134], [9.882, 5.447, 9.377], [2.338, 2.895, 5.781], [8.111, 3.914, 10.239], [3.681, 6.701, 9.67], [6.182, 5.762, 9.819], [3.351, 7.867, 7.377], [0.69, 3.065, 5.649], [9.98, 10.101, 7.152], [4.397, 5.188, 5.892], [5.149, 10.35, 9.651], [5.944, 9.169, 8.907], [4.177, 4.858, 11.404], [5.934, 4.643, 5.689], [2.359, 10.478, 5.626], [3.961, 5.355, 7.46], [3.424, 9.337, 5.204], [2.252, 0.192, 7.258], [2.692, 1.472, 5.031], [4.458, 0.77, 8.466], [8.807, 7.499, 6.351], [10.143, 7.243, 7.214], [4.354, 6.725, 5.277], [0.208, 7.966, 9.908], [1.086, 8.243, 12.568], [5.781, 3.267, 9.563], [9.003, 0.622, 7.934], [7.481, 0.161, 7.504], [10.454, 3.496, 14.216], [3.998, 5.013, 23.56], [5.148, 3.262, 23.985], [8.356, 8.54, 19.891], [5.792, 3.416, 18.476], [0.462, 6.969, 18.522], [0.374, 10.289, 18.639], [10.398, 3.272, 23.989], [1.692, 10.328, 20.34], [1.643, 6.612, 20.191], [6.843, 4.264, 14.712], [2.706, 3.27, 23.936], [9.452, 6.806, 20.048], [5.469, 5.013, 22.171], [6.893, 3.291, 20.323], [6.9, 6.713, 20.325], [5.468, 8.515, 22.169], [10.395, 10.271, 23.984], [5.928, 10.085, 18.143], [7.953, 10.269, 23.935], [7.995, 8.519, 21.977], [5.469, 1.516, 22.166], [9.762, 8.576, 18.288], [2.703, 10.267, 23.932], [10.008, 5.014, 18.372], [1.772, 8.624, 18.452], [2.747, 1.522, 21.977], [2.007, 4.661, 18.108], [2.746, 8.52, 21.972], [0.911, 6.652, 16.527], [5.145, 10.266, 23.982], [5.143, 6.764, 23.984], [4.194, 6.77, 20.086], [5.763, 6.802, 18.581], [1.334, 10.272, 22.459], [2.958, 1.515, 19.908], [7.996, 5.018, 21.98], [10.394, 6.768, 23.985], [9.946, 8.534, 15.078], [7.951, 6.772, 23.935], [8.904, 5.725, 15.792], [6.587, 3.266, 22.459], [8.109, 1.47, 19.902], [1.337, 3.272, 22.461], [4.215, 0.022, 19.549], [4.605, 8.426, 18.291], [7.998, 1.521, 21.978], [6.888, 10.245, 20.237], [7.955, 3.269, 23.936], [3.062, 5.069, 19.84], [3.996, 8.515, 23.558], [9.246, 8.518, 23.563], [8.369, 5.088, 19.896], [6.583, 6.765, 22.46], [9.249, 5.018, 23.564], [2.702, 6.77, 23.928], [4.001, 1.515, 23.56], [9.425, 10.254, 20.152], [0.215, 4.866, 15.945], [6.584, 10.267, 22.459], [0.218, 8.52, 22.173], [1.601, 3.334, 20.324], [6.615, 1.591, 18.42], [10.357, 3.069, 16.834], [4.17, 3.149, 19.695], [9.25, 1.521, 23.564], [3.228, 8.627, 19.782], [0.219, 1.524, 22.173], [2.747, 5.015, 21.975], [1.332, 6.769, 22.456], [6.25, 6.733, 16.41], [7.631, 10.333, 16.798], [0.217, 5.02, 22.171], [9.421, 3.326, 20.166], [3.993, 3.546, 13.669], [0.194, 0.156, 16.59], [1.998, 3.614, 15.702], [1.139, 7.759, 14.561], [0.278, 3.181, 18.774], [4.976, 3.287, 16.463], [7.787, 9.658, 14.074], [5.671, 2.868, 14.113], [0.72, 1.799, 15.434], [7.074, 4.982, 18.346], [5.476, 1.153, 14.498], [9.681, 1.559, 18.612], [4.451, 9.348, 13.402], [8.942, 10.127, 15.532], [9.519, 1.134, 14.592], [2.492, 1.031, 14.742], [3.446, 4.498, 16.528], [4.479, 5.159, 18.217], [6.283, 2.813, 12.298], [3.637, 5.88, 15.511], [7.272, 6.061, 15.094], [2.625, 8.846, 15.301], [4.644, 10.444, 16.617], [7.078, 8.392, 18.376], [3.811, 10.251, 14.988], [7.518, 7.157, 13.545]]}, "structure_after_r2SCAN": {"cell_angstrom": [10.5, 10.5, 29.0], "elements": "O O O O O Si Si Si Si O Si Si O O O O O O O O Si Si O O Si Si O O O O Si O O Si Si O O Si O O Si Si Si Si O Si O O O O O O Si Si O O O Si O O O O O Si O O O O O Si O O Hf O Hf Hf Hf Hf O O O O O O O O O O O Hf O O O O O O O O O O O O O O Hf Hf Hf O O O O O Hf Hf Hf O O O O O Hf Hf Hf Hf Hf Hf O Hf O Hf Hf O O O O O Hf Hf O O Hf O O O O O O O Zr Nb O O Nb Zr O O O O Nb O O Nb O O O Nb O O O Nb O", "tags": "011010011110010011100101011000111100001111111011100001110000000000111001221111211121211221222121121212211212212121211212122122221122111121222112111111111111111111111111111", "positions_angstrom": [[1.5, 6.109, 8.346], [10.165, 4.896, 11.828], [10.502, 2.821, 10.362], [9.453, 1.032, 5.019], [6.802, 9.062, 11.711], [4.208, 8.184, 6.024], [9.647, 2.476, 5.814], [8.018, 8.613, 12.667], [0.406, 1.235, 10.1], [4.353, 9.648, 10.806], [6.957, 4.429, 9.243], [3.072, 6.487, 8.212], [7.533, 4.379, 7.715], [9.35, 8.632, 11.794], [8.498, 3.562, 5.4], [2.8, 2.696, 7.338], [1.888, 1.396, 9.427], [0.648, 10.495, 11.151], [2.176, 1.681, 18.084], [9.347, 2.106, 7.377], [7.524, 4.675, 6.129], [0.361, 8.867, 11.27], [7.769, 8.031, 7.458], [2.023, 3.763, 12.207], [6.704, 9.218, 7.487], [0.132, 6.829, 8.734], [5.038, 7.234, 11.772], [3.265, 4.152, 5.254], [8.193, 6.123, 5.744], [9.105, 8.671, 5.218], [0.761, 4.488, 12.927], [4.109, 2.325, 11.256], [9.51, 0.649, 9.444], [5.704, 2.351, 10.822], [9.963, 10.041, 5.53], [0.976, 9.902, 5.011], [5.645, 8.907, 6.302], [2.952, 1.328, 8.202], [6.203, 0.893, 10.374], [1.178, 5.771, 13.841], [4.865, 6.153, 10.601], [5.216, 8.828, 11.929], [9.725, 4.272, 10.394], [3.613, 3.63, 12.095], [9.862, 5.528, 9.351], [2.338, 2.895, 5.781], [8.146, 3.996, 10.256], [3.684, 6.703, 9.671], [6.22, 5.808, 9.742], [3.351, 7.867, 7.377], [0.69, 3.065, 5.649], [9.98, 10.101, 7.152], [4.397, 5.188, 5.892], [5.195, 10.371, 9.627], [5.93, 9.148, 8.891], [4.301, 4.86, 11.358], [5.934, 4.643, 5.689], [2.359, 10.478, 5.626], [3.961, 5.355, 7.46], [3.424, 9.337, 5.204], [2.252, 0.192, 7.258], [2.692, 1.472, 5.031], [4.458, 0.77, 8.466], [8.807, 7.499, 6.351], [10.143, 7.243, 7.214], [4.354, 6.725, 5.277], [0.363, 8.047, 9.808], [1.382, 8.296, 12.397], [5.851, 3.278, 9.503], [9.003, 0.622, 7.934], [7.481, 0.161, 7.504], [10.643, 3.557, 14.096], [4.56, 5.048, 23.271], [5.71, 3.297, 23.696], [8.854, 8.559, 19.588], [6.265, 3.457, 18.164], [0.959, 7.017, 18.275], [0.857, 10.321, 18.362], [10.96, 3.307, 23.7], [2.206, 10.372, 20.054], [2.171, 6.643, 19.916], [7.266, 4.254, 14.469], [3.268, 3.305, 23.647], [9.968, 6.835, 19.774], [6.031, 5.049, 21.882], [7.419, 3.347, 20.018], [7.421, 6.736, 20.032], [6.03, 8.55, 21.88], [10.957, 10.306, 23.695], [6.42, 10.12, 17.886], [8.515, 10.304, 23.646], [8.557, 8.554, 21.688], [6.031, 1.552, 21.877], [10.25, 8.607, 17.998], [3.265, 10.302, 23.643], [10.461, 5.057, 18.058], [2.259, 8.657, 18.192], [3.309, 1.557, 21.688], [2.459, 4.679, 17.866], [3.308, 8.556, 21.683], [1.347, 6.664, 16.297], [5.707, 10.301, 23.692], [5.705, 6.799, 23.695], [4.71, 6.794, 19.802], [6.23, 6.832, 18.288], [1.896, 10.307, 22.17], [3.468, 1.535, 19.617], [8.558, 5.053, 21.69], [10.956, 6.803, 23.696], [10.351, 8.522, 14.88], [8.513, 6.807, 23.646], [9.262, 5.876, 15.558], [7.149, 3.301, 22.17], [8.603, 1.511, 19.616], [1.899, 3.307, 22.172], [4.731, 0.038, 19.326], [5.087, 8.463, 18.01], [8.56, 1.556, 21.689], [7.406, 10.277, 19.942], [8.517, 3.304, 23.647], [3.576, 5.092, 19.558], [4.558, 8.55, 23.268], [9.808, 8.554, 23.274], [8.855, 5.129, 19.592], [7.145, 6.8, 22.171], [9.811, 5.053, 23.274], [3.264, 6.806, 23.639], [4.563, 1.55, 23.271], [9.926, 10.27, 19.869], [0.501, 4.917, 15.774], [7.146, 10.302, 22.17], [0.78, 8.556, 21.884], [2.133, 3.354, 20.052], [7.084, 1.643, 18.15], [10.754, 3.076, 16.618], [4.68, 3.173, 19.404], [9.812, 1.556, 23.275], [3.731, 8.657, 19.503], [0.781, 1.559, 21.884], [3.309, 5.051, 21.686], [1.894, 6.805, 22.167], [6.559, 6.733, 16.14], [8.091, 10.398, 16.581], [0.779, 5.055, 21.882], [9.956, 3.401, 19.909], [4.26, 3.558, 13.6], [0.589, 0.226, 16.338], [2.326, 3.701, 15.448], [1.558, 7.771, 14.369], [0.784, 3.221, 18.522], [5.368, 3.332, 16.159], [8.066, 9.577, 13.952], [5.966, 2.89, 14.033], [1.071, 1.85, 15.164], [7.547, 5.01, 18.04], [5.828, 1.153, 14.329], [10.194, 1.597, 18.394], [4.805, 9.311, 13.391], [9.356, 10.109, 15.268], [9.96, 1.05, 14.25], [2.874, 1.119, 14.54], [3.803, 4.558, 16.222], [4.927, 5.183, 17.907], [6.459, 2.841, 12.177], [3.941, 5.975, 15.247], [7.61, 6.062, 14.844], [2.931, 8.946, 15.215], [5.0, 10.562, 16.495], [7.557, 8.398, 18.084], [4.151, 10.317, 14.879], [7.729, 7.104, 13.27]]}, "run_times": ["melt and quench of 2 cells with the learned potential PET-MAD, 64 runs (171 atoms): 4,089 to 6,558 s each on 4 vCPUs (AMD EPYC).", "r²SCAN relaxation, 128 runs (171 atoms): 105 to 1,025 s each on 16 vCPUs (AMD EPYC, Intel Xeon).", "HSE06 single point, 4 runs (171 atoms): 503 to 756 s each on 16 vCPUs (AMD EPYC)."]}